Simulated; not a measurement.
{"formula": "MgZn3Se4", "space_group": "P-43m", "property": "point defect", "of": {"defect": "Li on Mg's site"}, "method": {"name": "HSE06 supercell at one k-point, with the atoms relaxed from where r²SCAN left them after a search in PBEsol, and corrected for its size, with r²SCAN's changes of energy in a larger supercell of 96 atoms", "program": "VASP 6.6.1, with our DFT code for the band gap and the permittivities, and pydefect 0.10.1 for the correction", "known_error": "Only two deep acceptors' levels were checked, which were 0.06 and 0.13 eV deeper than measured; it binds localised holes less deeply than our study in r²SCAN, by up to 2 eV in the widest gaps; those tests had no larger supercell and no relaxation in the hybrid."}, "notes": ["This Li has no valence electron left to give once the defect's charge is −1, so at +1 the further holes are on the host's atoms, some of which may have formed a new bond. Only the nearest neighbours are listed, so longer bonds may be left out.", "The remaining notes are on the crystal's structure and ground state.", "The gap in r²SCAN is typically 20 to 30% too narrow, by our tests."], "caution": "Some of these results are doubtful; see the notes after them.", "structure": {"cell": {"a": 5.738}, "sites": [["Mg", "1a", 0, 0, 0], ["Zn", "3c", 0, 0.5, 0.5], ["Se", "4e", 0.2562, 0.2562, 0.2562]], "relaxed_in": "r²SCAN", "starting_structure": "an ordered model of a disordered alloy, made by putting other elements into a structure from the Materials Project or the Crystallography Open Database and relaxing it with the learned potential PET-OMat"}, "values": {"host_band_gap_eV": 2.63, "stable_charges": null, "transition_levels": [{"charges": "+1/-1", "above_valence_band_eV": null, "below_conduction_band_eV": null}]}, "ground_state": {"method": "r²SCAN", "program": "our DFT code", "energy_above_hull_meV_per_atom": 14, "magnetic_order": "none"}, "notes_on_the_results": {"notes": ["Charges from +3 to −1 were calculated, in a supercell of 48 atoms whose images lie 9.9 Å apart. There, at one mean-value k-point, away from Γ, VASP relaxed 13 defect structures with PBEsol, and then, with r²SCAN, the best at each charge that the defect held. A relaxation stops, often at its first step in the second functional, once it is predicted to gain under 4 meV more in the first or 8 meV in the second, and that gain is counted. One that runs out of steps may have up to 50 meV left. The size correction (after Kumagai and Oba) uses a static permittivity of 8.8.", "VASP then relaxed the perfect cell and five of the defect's structures in HSE06, on the same lattice. The perfect cell's atoms moved by up to 0.02 Å, which gained 0.01 eV, and the defect's structures were given the same moves beforehand. The valence-band top is the perfect cell's highest level, moved by r²SCAN's step from its k-point to the true top, and the gap of 2.6 eV is HSE06's by our DFT code.", "With r²SCAN, VASP also relaxed the states that are stable or nearly so in a larger supercell, of 96 atoms whose images lie 14.1 Å apart, and corrected them likewise. That changed their energies by −0.05 eV at +1, −0.04 eV at 0 and −0.01 eV at −1. HSE06 wasn't run in that cell, and its energies at those charges are given the same changes.", "As the Fermi level rises through the gap, the defect's charge seems to go from +1 to −1. (+1/−1) isn't settled: at a charge of 0, the study in r²SCAN, with self-interaction taken out, traps its hole, and the hybrid binds it less than that study does, and by under 0.6 eV if at all, starting from a structure from that study. Whatever that state's energy, the charges +1 and −1 cross 0.30 eV above the valence-band top and 2.33 eV below the conduction-band bottom, so the acceptor level is at least that deep. The charge of +1 may not be stable at all, since the state at a charge of 0 may lie lower.", "Counting from the valence-band top, the study from r²SCAN's energies, in the same gap, has (0/−1) at 0.43 eV. That study's energy at a charge of 0 isn't plain r²SCAN's, whose self-interaction tends to spread a carrier. The trapped hole's energy is taken from its orbital, as calculated in the same structure without that carrier.", "At a charge of −1, it has 4 Se at 2.47 Å, where Mg had 4 Se at 2.53 Å. At a charge of +1, it has 4 Se at 2.36 to 2.50 Å, where Mg had 4 Se at 2.53 Å, and lies 0.4 Å off the site, and 2 Se atoms have moved 0.9 Å off their sites.", "The defect's own relaxation in HSE06 gained 0.08 eV at +2, 0.02 eV at +1 and 0.01 eV at −1. With self-interaction taken out, the study in r²SCAN traps a hole 0.43 eV from the valence-band top, at a charge of 0. Methods can differ by half an eV or more on such a carrier, even on one structure.", "These further numbers aren't settled. A state at a charge of 0 isn't counted, since a carrier is bound less than in r²SCAN with its self-interaction taken out. If it is counted, then by HSE06's own states, at +2, +1, 0 and −1, the metastable (0/−1) lies 0.13 eV above the valence-band top.", "No starting structure put a second hole into the first one's distortion, so a state with two may lie lower than any here, which would deepen its level or add one.", "HSE06 often makes so wide a gap too narrow, by a few tenths of an eV or, in the widest, by over 2 eV, so levels may lie further from one edge or both than is given, and one just inside the true gap may be missed.", "Another form of this crystal is 2 meV per atom lower, so this one may be unstable to a distortion that this supercell can't hold."]}, "run_times": {"this_property": ["Our DFT code, r²SCAN single point (8 atoms, 54 k-points): 3 s on 4 vCPUs (AMD EPYC 9R45).", "Our DFT code, HSE06 single point (8 atoms, 54 k-points): 18 s on 16 vCPUs (AMD EPYC).", "Our DFT code, r²SCAN single point with band energies (8 atoms, 5×5×5 k-mesh, bands at 4 k-points): 8 s on 4 vCPUs (AMD EPYC).", "Our DFT code, r²SCAN DFPT Γ-point phonons, permittivity and Born charges with their ground state (8 atoms, 5×5×5 k-mesh, further k-points of its own for the field's response): 76 s on 4 vCPUs (Intel Xeon 6975P-C).", "pydefect, finite-size charge corrections, 23 runs: 2 to 4 s each on 4 vCPUs, summing to 53 s.", "Its runs, timed or not, include those on the perfect crystal, and the semilocal search for the defect's structures."]}}